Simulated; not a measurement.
{"material": "P6₃mc MoN(10-10) on Pnnm CrB₄(101)", "family": "joints between two conductors", "design": {"substrate": "CrB4", "film": "MoN", "fit": 1}, "method": "One abrupt interface between two stoichiometric slabs in vacuum, at 0 K, with the film strained to the substrate. Indices are on the axes of each space group's standard setting. Each crystal was relaxed beforehand in r²SCAN+rVV10 in VASP. The learned potential PET-MAD ranked its faces and endings, and with D3 chose the arrangement, and but for magnetic metals and some other magnets set the film's thinning and inner displacements and each slab's far face, which DFT holds as they are. r²SCAN+rVV10 in our DFT code (PAW, 480 eV, dipole correction) relaxed up to 6 Å on each side of the interface, and the same atoms of each slab alone, for up to three pairs of endings. The values are those of the pair with the highest work of separation less the cost of its two cuts, which is the potential's less what the bare slabs gain in DFT.", "check_against_measurements": {"summary": "The works were compared with published values for 30 pairs. The 6 pairs of solid elements, whose values rest on estimated surface energies, were 0.27 J/m² off (root mean square), but the 24 of a metal on a carbide, nitride or boride, mostly measured as liquid drops and then raised by 28% (the median by which the solid metals' calculated surface energies exceed their liquids' measured surface tensions), were 1.3 J/m² too high on average, and their differences hardly beat predicting none (1.15 against 1.26 J/m²). The work functions of 41 faces, nearly all of elements, were 0.31 eV off, and 0.11 eV too low on average. Works between other compounds, and the distance, are unchecked. About a fifth of the library was added after this comparison: most of its magnets, ordered alloys and semimetals, every crystal of over 24 atoms, and those with Pr, Nd or a noble gas.", "properties": {"work of separation": {"bar": "missed, with an error in a change of 1.18 J/m², against a bar of 0.45 and 1.44 for predicting no change", "least_change_taken_as_resolved": "1.45 J/m²"}, "contact potential": {"bar": "missed, with an error in a change of 0.41 eV, against a bar of 0.30 and 0.82 for predicting no change", "least_change_taken_as_resolved": "0.45 eV"}}}, "warnings": ["Nothing tests how far the two crystals would react in time, or whether this interface could be grown. Other faces, endings or oxygen contents can give very different values."], "substrate": {"formula": "CrB4", "space_group": "Pnnm", "lattice_lengths_A": [4.706, 5.452, 2.845], "face": "(101)", "cells_in_the_ending": 1, "outer_planes_before_relaxing": "B₄, Cr₂ at 0.5 Å, B₄ at 1.0 Å, B₄ at 2.5 Å", "on_the_relaxed_bare_face": "each element's outermost atom lies at a depth of 0.0 Å for B and 0.5 Å for Cr", "bare_work_function_eV": 5.34}, "film": {"formula": "MoN", "space_group": "P6_3mc", "lattice_lengths_A": [5.733, 5.733, 5.637], "face": "(10-10)", "cells_in_the_ending": 1, "outer_planes_before_relaxing": "N₂, Mo₄ at 0.8 Å, N₂ at 1.7 Å, N₂ at 2.5 Å", "on_the_relaxed_bare_face": "each element's outermost atom lies at a depth of 0.0 Å for N and 0.7 Å for Mo", "note": "The lattice lengths are the unstrained crystal's, and the bare levels the strained film's.", "bare_work_function_eV": 4.89}, "fit": "1 cell of MoN(10-10) on 1 of CrB₄(101), with [0001] along [010], in 30.0 Å² and 98 atoms; the film is strained by −3.3% and −4.1% in the plane and +4.2% along its normal", "values": {"work_of_separation_J_per_m2": 4.05, "shortest_distance_across_A": 1.56, "contact_potential_eV": -0.45}, "standard_errors": {}, "definitions": {"work_of_separation_J_per_m2": "The energy to part the interface into two relaxed slabs, with the film still strained.", "shortest_distance_across_A": "The shortest distance between an atom of the substrate and one of the film.", "contact_potential_eV": "The film's work function less the substrate's, on the bare faces that join."}, "search": ["the learned potential PET-MAD, with D3's dispersion, relaxed 32 placings of 2 pairs of endings, and has a work of separation of 4.43 J/m² for this one", "CrB₄ ends, before relaxing and in one cell of its face, in B₄, Cr₂ at 0.5 Å, B₄ at 1.0 Å, B₄ at 2.5 Å", "MoN ends, before relaxing and in one cell of its face, in N₂, Mo₄ at 0.8 Å, N₂ at 1.7 Å, N₂ at 2.5 Å"], "other_endings": ["in the same DFT with MoN ending in another arrangement of the same planes, which ranks 0.01 J/m² behind: contact potential −0.44 eV and work of separation 4.05 J/m², with a bare work function of 4.89 eV for MoN and N–B nearest across (its joined cell's furthest atom, of Mo, moved 0.23 Å)", "another pair of endings ties with the first, in this ranking or in the potential's alone, so its values could have come first"], "bonding": "shortest distance across 1.56 Å (N–B, the film's atom first); contacts within 1.17 times their covalent radii and 0.7 Å of both atoms' shortest: N–B 6.7 per nm² at 1.56–1.58 Å, N–Cr 6.7 per nm² at 2.12–2.15 Å, Mo–B 13.3 per nm² at 2.23–2.64 Å, Mo–Cr 10.0 per nm² at 2.73–2.84 Å", "structure": {"cell_A": [[5.452, 0.0, 0.0], [0.0, 5.499, 0.0], [0.0, 0.0, 40.32]], "symbols": "B B B B Cr Cr B B B B B B B B Cr Cr B B B B B B B B Cr Cr B B B B B B B B Cr Cr B B B B B B B B Cr Cr B B B B N N Mo Mo Mo Mo N N N N Mo Mo Mo Mo N N N N Mo Mo Mo Mo N N N N Mo Mo Mo Mo N N N N Mo Mo Mo Mo N N N N Mo Mo Mo Mo N N", "substrate_atoms": 50, "positions_from_the_learned_potential_A": [[3.67, 4.88, 7.05], [4.51, 2.12, 7.05], [2.05, 5.13, 7.22], [0.68, 2.38, 7.21], [0.0, 0.33, 7.53], [2.73, 3.08, 7.52], [3.45, 0.98, 7.73], [4.73, 3.73, 7.73], [1.75, 1.25, 7.89], [0.98, 4.0, 7.9], [3.71, 3.46, 9.3], [4.46, 0.71, 9.3], [2.02, 3.75, 9.47], [0.71, 1.0, 9.47], [5.45, 4.41, 9.88], [2.73, 1.66, 9.88], [3.44, 5.05, 10.26], [4.74, 2.3, 10.26], [1.74, 5.32, 10.41], [0.98, 2.57, 10.41], [3.71, 2.04, 11.73], [4.47, 4.79, 11.73], [2.01, 2.29, 11.88], [0.72, 5.04, 11.88], [0.0, 2.94, 12.28], [2.73, 0.19, 12.28], [3.44, 3.6, 12.68], [4.73, 0.85, 12.68], [1.74, 3.85, 12.83], [0.98, 1.1, 12.83], [3.72, 0.55, 14.14], [4.46, 3.29, 14.14], [2.01, 0.82, 14.32], [0.71, 3.57, 14.32], [5.45, 1.46, 14.7], [2.73, 4.21, 14.7], [3.43, 2.12, 15.09], [4.75, 4.87, 15.09], [1.73, 2.4, 15.27], [1.0, 5.15, 15.29], [3.74, 4.53, 16.5], [4.44, 1.78, 16.5], [2.03, 4.9, 16.77], [0.7, 2.15, 16.78], [5.41, 0.02, 17.18], [2.77, 2.77, 17.11], [3.34, 0.55, 17.47], [4.82, 3.32, 17.5], [1.67, 1.05, 17.74], [1.09, 3.78, 17.74], [1.34, 1.45, 33.25], [1.51, 4.21, 33.27], [0.1, 2.93, 32.59], [0.12, 5.47, 32.52], [2.75, 0.15, 32.41], [2.76, 2.76, 32.44], [4.22, 1.45, 31.62], [4.13, 4.2, 31.64], [1.31, 0.07, 30.84], [1.23, 2.83, 30.86], [2.72, 4.14, 30.1], [2.73, 1.49, 30.1], [5.43, 1.4, 29.82], [5.42, 4.24, 29.85], [3.95, 0.07, 29.05], [4.0, 2.82, 29.04], [1.47, 4.19, 28.31], [1.48, 1.45, 28.3], [0.03, 0.07, 27.54], [0.02, 2.82, 27.54], [2.74, 2.83, 27.24], [2.75, 0.07, 27.24], [4.21, 4.2, 26.47], [4.21, 1.44, 26.48], [1.27, 2.82, 25.73], [1.23, 0.07, 25.72], [2.71, 1.4, 24.96], [2.71, 4.24, 24.95], [5.44, 4.15, 24.65], [5.44, 1.49, 24.65], [3.95, 2.82, 23.89], [4.02, 0.07, 23.9], [1.51, 1.45, 23.15], [1.46, 4.2, 23.15], [0.02, 2.79, 22.38], [0.03, 0.12, 22.35], [2.77, 0.03, 22.12], [2.75, 2.87, 22.08], [4.18, 1.45, 21.32], [4.21, 4.2, 21.34], [1.35, 0.06, 20.61], [1.22, 2.81, 20.59], [2.67, 4.09, 19.76], [2.71, 1.52, 19.74], [0.08, 1.33, 19.57], [0.01, 4.3, 19.59], [4.01, 0.12, 18.79], [4.08, 2.87, 18.8]], "relaxed_positions_A": [[3.67, 4.88, 7.05], [4.51, 2.12, 7.05], [2.05, 5.13, 7.22], [0.68, 2.38, 7.21], [0.0, 0.33, 7.53], [2.73, 3.08, 7.52], [3.45, 0.98, 7.73], [4.73, 3.73, 7.73], [1.75, 1.25, 7.89], [0.98, 4.0, 7.9], [3.71, 3.46, 9.3], [4.46, 0.71, 9.3], [2.02, 3.75, 9.47], [0.71, 1.0, 9.47], [5.45, 4.41, 9.88], [2.73, 1.66, 9.88], [3.44, 5.05, 10.26], [4.74, 2.3, 10.26], [1.74, 5.32, 10.41], [0.98, 2.57, 10.41], [3.71, 2.04, 11.73], [4.47, 4.79, 11.73], [2.01, 2.29, 11.88], [0.72, 5.04, 11.88], [0.0, 2.94, 12.28], [2.73, 0.19, 12.28], [3.44, 3.6, 12.68], [4.73, 0.85, 12.68], [1.74, 3.85, 12.83], [0.98, 1.1, 12.83], [3.71, 0.55, 14.15], [4.47, 3.3, 14.15], [2.01, 0.82, 14.32], [0.71, 3.57, 14.32], [5.45, 1.47, 14.72], [2.73, 4.22, 14.72], [3.42, 2.12, 15.09], [4.75, 4.87, 15.09], [1.73, 2.39, 15.28], [1.0, 5.14, 15.28], [3.74, 4.52, 16.53], [4.43, 1.78, 16.53], [2.04, 4.87, 16.8], [0.69, 2.13, 16.8], [5.4, 0.0, 17.19], [2.77, 2.74, 17.16], [3.35, 0.57, 17.49], [4.82, 3.33, 17.5], [1.66, 1.03, 17.77], [1.07, 3.75, 17.76], [1.36, 1.46, 33.27], [1.53, 4.21, 33.3], [0.12, 2.94, 32.62], [0.14, 5.48, 32.55], [2.77, 0.16, 32.44], [2.78, 2.77, 32.46], [4.24, 1.46, 31.65], [4.15, 4.2, 31.67], [1.33, 0.08, 30.87], [1.25, 2.83, 30.89], [2.74, 4.15, 30.12], [2.75, 1.5, 30.13], [5.45, 1.41, 29.85], [5.44, 4.25, 29.88], [3.96, 0.08, 29.07], [4.01, 2.83, 29.07], [1.48, 4.2, 28.34], [1.49, 1.46, 28.33], [0.05, 0.08, 27.57], [0.03, 2.83, 27.57], [2.76, 2.84, 27.27], [2.77, 0.07, 27.27], [4.23, 4.21, 26.5], [4.22, 1.45, 26.5], [1.29, 2.83, 25.76], [1.24, 0.08, 25.75], [2.73, 1.41, 24.98], [2.73, 4.25, 24.98], [5.46, 4.16, 24.68], [5.46, 1.5, 24.68], [3.97, 2.83, 23.93], [4.04, 0.08, 23.95], [1.48, 1.45, 23.18], [1.49, 4.21, 23.16], [0.03, 2.84, 22.41], [0.01, 0.08, 22.36], [2.76, 0.11, 22.17], [2.75, 2.8, 22.1], [4.2, 1.47, 21.37], [4.16, 4.2, 21.39], [1.39, 0.07, 20.65], [1.25, 2.81, 20.62], [2.7, 4.09, 19.81], [2.73, 1.54, 19.74], [0.07, 1.29, 19.67], [0.02, 4.31, 19.65], [4.04, 0.13, 18.81], [4.1, 2.89, 18.84]], "largest_force_eV_per_A": 0.043}, "run_times": ["structure search with the learned potential PET-MAD and D3 (98 atoms): 211 s on 16 vCPUs (Intel Xeon).", "r²SCAN+rVV10 relaxation of a slab in our DFT code, 5 runs (48 to 98 atoms): 45 to 457 s each on 16 vCPUs (AMD EPYC, Intel Xeon).", "r²SCAN+rVV10 single point of a slab in our DFT code, 5 runs (48 to 98 atoms): 22 to 141 s each on 16 vCPUs (AMD EPYC)."]}